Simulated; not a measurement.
{"formula": "BiSBr", "space_group": "Pnma", "property": "the gap in a hybrid made for molecules, with unscreened exchange at long range", "method": {"name": "a long-range corrected hybrid, starting from the crystal as relaxed in r²SCAN+rVV10", "program": "dft", "settings": {"hybrid": "CAM-B3LYP"}, "run_in": "CAM-B3LYP", "as_run": ["The DFT code calculated the crystal as relaxed in r²SCAN+rVV10, with no atom moved, in CAM-B3LYP, which has 19% exact exchange at short range and 65% at long range, with parameters fitted to molecules."], "in_general": "CAM-B3LYP (Yanai et al., 2004) and LC-ωPBE (Vydrov and Scuseria, 2006) lack a crystal's screening. Spin–orbit coupling and zero-point motion are left out. Allowing for those, in our tests CAM-B3LYP's gaps were 1 to 3 eV too wide in semiconductors and main-group oxides, and LC-ωPBE's 4 to 5, reaching 5 and 7 with partly filled d shells. CAM-B3LYP was within about 1 eV in alkali halides and alkaline-earth fluorides. The DFT code gives the levels and the moments. Our own scripts find the band edges, taking levels between the k-mesh's points from a like hybrid of shorter range.", "caveats": ["Spin–orbit coupling, which is left out, may narrow this gap. In our tests on 266 insulators with bismuth, pooled over methods from PBE and r²SCAN to hybrids and G₀W₀, it took 0.45 eV off the gap in the median, and up to 1.7."]}, "notes": ["The DFT code calculated the crystal as relaxed in r²SCAN+rVV10, with no atom moved, in CAM-B3LYP, which has 19% exact exchange at short range and 65% at long range, with parameters fitted to molecules."], "structure": {"cell": {"a": 8.23, "b": 4.06, "c": 9.821}, "sites": [["Bi", "4c", 0.1366, 0.25, 0.132], ["S", "4c", 0.3344, 0.25, 0.4483], ["Br", "4c", 0.0106, 0.25, 0.6742]], "relaxed_in": "r²SCAN+rVV10", "starting_structure": "a calculated one from the Materials Project"}, "values": {"band_gap_by_CAM-B3LYP_in_eV": 5.24}, "notes_on_the_results": {"notes": ["Band gap (CAM-B3LYP): 5.24 eV, indirect, from a point near k = (0, 0.19, 0) to a point near k = (0.22, 0, 0.36). The least direct gap is 5.43 eV, at Γ. Spin–orbit coupling, which is left out, may narrow this gap. In our tests on 266 insulators with bismuth, pooled over methods from PBE and r²SCAN to hybrids and G₀W₀, it took 0.45 eV off the gap in the median, and up to 1.7. r²SCAN+rVV10's own gap is 2.27 eV, and its least direct gap is 2.34 eV. Here k is in the reciprocal axes of the conventional cell."]}, "run_times": {"this_calculation": ["CAM-B3LYP single point (12 atoms, 32 k-points): 65 s on 16 vCPUs (Intel Xeon).", "The DFT code, double-range-separated hybrid single point with band energies (12 atoms, 32 k-points, bands at 5 k-points): 3.0 min on 16 vCPUs (Intel Xeon).", "Together these used 65 vCPU-minutes."]}}